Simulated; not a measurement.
{"formula": "PbEr2S4", "space_group": "Pnma", "property": "large polarons", "method": {"name": "r²SCAN, by Fröhlich's model and Feynman's solution of it, from the band masses, the Born charges and the vibrations at Γ", "program": "our DFT code", "known_error": "In our tests on six simple semiconductors and halides, the electrons' coupling lay within 20% of the value that follows from measurements in five (listed by Devreese, arXiv:cond-mat/0004497) and was half of it in CuCl (whose measured phonon we took from memory), and holes, edges of d or f bands and compounds of Pb, Bi or Po weren't tested; none of those tests used our PAW files with 4f in the core."}, "notes": ["Spin–orbit coupling is left out. Where an edge is made of the levels of Pb, other than s levels, it can change that carrier's mass severalfold, and the other values change with the mass.", "With 4f held in the core, the band edges are those of the other electrons, and the real crystal may have a 4f level between them.", "Masses are in electron masses, at the polar phonons' energy from each band edge, and α is the Fröhlich coupling. The model leaves out short-range forces, which can trap a carrier whatever its α.", "Here k is in the reciprocal vectors of the cell that is given.", "The remaining notes are on the crystal's structure and ground state.", "Er is calculated as trivalent, with its 4f electrons held in the core, so their moment and levels are left out. Its PAW file is pslibrary's, regenerated with an added f projector that was set by agreement with VASP.", "The gap in r²SCAN is usually too narrow, but the 4f levels that are left out, above all Pr's and Tb's, can really lie inside a wide gap, and make the real one narrower still.", "With spin–orbit coupling a gap in r²SCAN is usually too narrow, so it needn't be nearer the real one than the gap without.", "The ground state's values with spin–orbit coupling are our DFT code's without it, plus the changes that VASP finds in r²SCAN, since our DFT code can't add it with our PAW files that hold 4f electrons in the core."], "caution": "Some of these results are doubtful; see the notes after them.", "values": {"electron_frohlich_coupling": null, "electron_polaron_binding_meV": null, "electron_polaron_mass_m_e": null, "hole_frohlich_coupling": null, "hole_polaron_binding_meV": null, "hole_polaron_mass_m_e": null, "mean_longitudinal_polar_phonon_meV": null}, "structure": {"cell": {"a": 11.982, "b": 3.939, "c": 14.298}, "sites": [["Pb", "4c", 0.2251, 0.25, 0.163], ["Er", "4c", 0.0607, 0.25, 0.3907], ["Er", "4c", 0.0835, 0.25, 0.8994], ["S", "4c", 0.0878, 0.25, 0.5766], ["S", "4c", 0.2942, 0.25, 0.8306], ["S", "4c", 0.3734, 0.25, 0.527], ["S", "4c", 0.4827, 0.25, 0.2876]], "relaxed_in": "r²SCAN", "starting_structure": "a calculated one from the Materials Project"}, "ground_state": {"method": "r²SCAN", "program": "our DFT code", "energy_above_hull_meV_per_atom": 0, "magnetic_order_without_4f_moments": "none"}, "notes_on_the_results": {"notes": ["A polar vibration is so soft that the coupling depends on small errors in the forces. The lowest polar one lies at 16 cm⁻¹, and its kinetic energy is 67% Pb and 24% Er. Adding (2.5 meV)² to the square of each vibration's energy changes the coupling by more than our limit of 8%.", "ε∞ is 7.09 and ε₀ is too large to be sure of, and 1/ε∞ − 1/ε₀, as a mean over directions, is 0.125. The longitudinal polar modes that screen most lie between 6 and 38 meV. One mean stands for them only roughly. Of all this, only ε∞ counts as a value.", "Electrons, at a point near k = (0.06, 0.42, 0.44): the conductivity mass is 1.4, and α uses ⟨√m⟩² = 1.5, over 2 bands. Summed over the polar modes, α is 4.14, and with a mean phonon of 22 meV the length √(ħ/2mω) is 10.6 Å. The polaron is bound by 97.8 meV, and its mass is 5.1. With the band's anisotropy, the coupling is taken to add to the polaron's mass as α = 4.83 would in a round band. The bands' mixing, which is left out, would make the polaron heavier. By direction and band, the masses run from about 0.58 to 3.7 or more, so one mass stands for them only roughly. None of these numbers for the electrons counts as a value, since they rest on that soft vibration, and since in r²SCAN another valley at Γ, or a flat stretch of the band, lies within 0.05 eV of their edge, and the model leaves that out.", "Holes, at Γ: the conductivity mass is 1.0, and α uses ⟨√m⟩² = 1.3, over 2 bands. Summed over the polar modes, α is 3.92, and with a mean phonon of 22 meV the length √(ħ/2mω) is 11.4 Å. The polaron is bound by 91.3 meV, and its mass is 3.2. With the band's anisotropy, the coupling is taken to add to the polaron's mass as α = 4.48 would in a round band. The bands' mixing, which is left out, would make the polaron heavier. By direction and band, the masses run from about 0.50 to 3.8 or more, so one mass stands for them only roughly. None of these numbers for the holes counts as a value, since they rest on that soft vibration.", "The lowest vibration at Γ, at 15 cm⁻¹, is too near zero to tell whether the crystal would distort.", "The remaining notes are on the crystal's structure and ground state.", "The ground state's band edges weren't searched for again with spin–orbit coupling, so its gap with that may be too wide."]}, "run_times": {"this_property": ["Our DFT code, r²SCAN DFPT Γ-point phonons, permittivity and Born charges with their ground state (28 atoms, 24 k-points, 160-point k-mesh for the field's response in a reduced basis): 32 min on 16 vCPUs (Intel Xeon).", "Our DFT code, r²SCAN DFPT Γ-point phonons with their ground state (28 atoms, 108 k-points): 82 min on 16 vCPUs (Intel Xeon).", "Our DFT code, r²SCAN single point with band energies, 2 runs (28 atoms, 12 k-points): 40 s (bands at 56 k-points) and 2.1 min (bands at 393 k-points) on 16 vCPUs (Intel Xeon).", "Our DFT code, r²SCAN single point with band energies, 3 runs (28 atoms, 12 k-points): from 31 s (bands at 1 k-point) to 42 s (bands at 5 k-points) on 4 vCPUs (Intel Xeon), summing to 1.9 min.", "Together these used 31 vCPU-hours."]}}